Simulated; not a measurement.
{"formula": "Na2IrN", "space_group": "P-3m1", "property": "band gap", "method": {"name": "HSE06, without phonons or spin–orbit coupling, but for the values that name the coupling", "program": "dft", "known_error": "In our tests HSE06 closed several narrow gaps, of up to 0.3 eV, and an optical one of 0.75 eV. A zero can also be false where the real crystal has a lower symmetry."}, "notes": ["The calculation keeps the crystal's symmetry, so it could miss a gap that needs orbitals or charges to order, or atoms to pair."], "values": {"band_gap_eV": 0.0, "band_gap_with_spin_orbit_eV": 0.0}, "structure": {"cell": {"a": 4.68, "c": 3.707}, "sites": [["Na", "2d", "1/3", "2/3", 0.3327], ["Ir", "1a", 0, 0, 0], ["N", "1b", 0, 0, 0.5]], "relaxed_in": "r²SCAN", "starting_structure": "a calculated one from the Open Quantum Materials Database"}, "ground_state": {"method": "r²SCAN", "program": "dft", "energy_above_hull_meV_per_atom": 0, "band_gap_eV": 0.0, "band_gap_with_spin_orbit_eV": 0.0, "magnetic_order": "none"}, "notes_on_the_results": {"notes": ["When HSE06 is made self-consistent with spin–orbit coupling, there is still no gap."]}, "run_times": {"this_property": ["HSE06 single point with band energies (4 atoms, 243 k-points, bands at 6 k-points): 25 s on 16 vCPUs (Intel Xeon).", "HSE06 single point (4 atoms, 243 k-points): 10 s on 16 vCPUs (Intel Xeon).", "r²SCAN+SOC single point with band energies (4 atoms, 432 k-points, with a search for the band edges over many further k-points): 6 s on 16 vCPUs (Intel Xeon).", "HSE06+SOC single point with band energies (4 atoms, 243 k-points, bands at 3 k-points): 80 s on 16 vCPUs (Intel Xeon).", "Together these used 32 vCPU-minutes."]}}